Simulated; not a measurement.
{"material": "amorphous TiO₂", "defect": "Sc in place of Ti", "method": "These results are calculated by density functional theory, in the hybrid HSE06 unless a key names another functional. The film is modelled by 6 periodic cells, with no surface, which were chosen from 8 for a low energy and a wide gap. First the learned potential PET-MAD-S 1.6 quenched them from the melt at about 50 K/ps, with springs to keep hot anions from pairing. r²SCAN then aged each by keeping whichever of over 100 local disturbances lowered it, and r²SCAN+rVV10 relaxed it to zero stress. Plain r²SCAN then relaxed its atoms once more. Each site is a random Ti atom of a cell. The film only relaxes about the defect, and isn't melted or annealed with it, so an impurity that was there during growth may be bonded otherwise. Our plane-wave PAW DFT code relaxed each charge at fixed volume and spin, first in r²SCAN (500 eV) from distorted starts and from the neighbouring charges' structures, and then in HSE06 (450 eV) from the best of those, at Γ. Spin–orbit coupling and zero-point motion are left out. Charged cells have Kumagai and Oba's correction, and vertical levels that of Gake et al., both in our own code, with the film's dielectric constants from perturbation theory in r²SCAN, at Γ in one to three of its cells.", "known_error": "In our tests, mostly on vacancies, H and main-group guests in oxides and nitrides, a site's thermodynamic level in HSE06 moved by 0.05 eV in VASP at the same structures (root mean square), by 0.2 in a cell four times as large, and by 0.2 with 60% more starts, which moved a mean of six sites by 0.1. Most hardly moved, and a few by 1 eV or more. Those starts moved HSE06's vertical levels by 0.4 eV, and formation energies in both HSE06 and r²SCAN by 0.2, apart from two sites in Si₃N₄. Where we compared them, HSE06's gaps of such cells lay from about 1.5 eV under measured ones (SiO₂ and AlN) to about 1 over (Nb₂O₅), so whether a level near an edge is in a real film's gap isn't settled.", "check_against_measurements": "In HSE06, eleven vertical levels in amorphous oxides were 0.9 eV from measured absorption, photoemission and detrapping energies (root mean square), which misses our bar of 0.6, though an absorption also has the attraction that these leave out. The error in a change was 1.2 eV, against 2.1 for predicting none. HSE06's thermodynamic levels in two silicate glasses failed against redox potentials in melts: under 80% of pairs were in order, and changes were worse than predicting none. A melt compensates each charge and these cells don't, and the errors follow the defect's charge, by about 1 eV for each unit.", "definitions": "A level is the Fermi level at which two relaxed charges are equal in energy, whatever barrier lies between them. A vertical level keeps the atoms of its first charge, and has no attraction between electron and hole. Each method's edges are its own highest filled and lowest empty levels of the same cell with nothing added. They can be tail states, and they and the film's own traps can lie on the miscoordinated atoms that a fast quench leaves. U is the level at which a charge gains an electron less that at which it loses one. It is given only at sites where every carrier is on or beside the defect, and the spin on the Sc changes in both steps with no bond between anions made or broken, so its mean needn't be the difference of the mean levels. A carrier counts as spread if under about half of it lies in a sphere of 15 atoms' volume. So small a cell can't hold a shallow, hydrogen-like state. A state with no unpaired electron is spin-restricted. Each method has its own state of each charge, which is the lowest that it found, except that one with a spread carrier has to be 0.7 eV lower to count, and one with a carrier trapped elsewhere 0.5 eV. Charges that weren't tried can be lower, as the film itself can trap further carriers. A bond is any contact within 0.45 Å of the covalent radii's sum that no third atom bridges at over 80°. Formation energies have the Fermi level at the method's own valence edge, and exchange atoms with hcp Sc and ω-Ti. They leave out what the glass itself gained, where undoing the defect shows a gain. If the Sc held all the change, its formal valence would be the charge plus 4. An atom's spin or share is that in its Voronoi cell.", "charges_tried": ["0", "−1"], "site": "6 of 6", "place_angstrom": [6.29, 7.83, 6.63], "bonds_of_the_Ti_that_was_there_in_r2scan": "O at 1.87, O at 1.92, O at 1.94, O at 1.95, O at 2.05, O at 2.13 Å", "the_host_cells_atoms_by_number_of_bonds_in_r2scan": {"O": {"2": 15, "3": 45, "4": 12}, "Ti": {"5": 8, "6": 23, "7": 5}}, "structure_before_relaxing_made_from_the_r2scan_host": {"lattice_angstrom": [[10.582, -0.169, -0.152], [-0.168, 10.951, 0.12], [-0.153, 0.122, 10.548]], "positions_angstrom": {"O1": [-0.01, 3.15, 8.22], "O2": [9.37, 5.27, 8.88], "O3": [4.66, -0.02, 1.69], "O4": [3.52, 3.83, 6.7], "O5": [1.16, 2.45, 2.52], "O6": [7.96, 3.39, 7.78], "O7": [9.93, 7.89, 6.51], "O8": [0.43, 7.26, 8.75], "O9": [1.83, 9.92, 9.15], "O10": [1.32, 9.81, 6.56], "O11": [4.61, 10.17, 10.16], "O12": [5.74, 5.97, 4.16], "O13": [5.62, 3.78, 8.56], "O14": [8.03, 3.57, 0.27], "O15": [0.67, 0.61, 4.63], "O16": [9.16, 1.46, 3.09], "O17": [7.42, 1.65, 5.21], "O18": [1.47, 5.74, 0.22], "O19": [4.72, 2.76, 0.78], "O20": [10.18, -0.33, 0.87], "O21": [1.76, 2.77, 5.14], "O22": [5.36, 8.09, 8.54], "O23": [0.26, 4.29, 3.61], "O24": [9.64, 9.71, 8.53], "O25": [5.68, 10.99, 4.35], "O26": [4.63, 3.5, 3.89], "O27": [6.1, 4.71, 1.46], "O28": [6.47, 1.17, 0.17], "O29": [2.71, 4.11, 1.88], "O30": [10.23, 8.82, 3.35], "O31": [8.55, 1.42, 9.38], "O32": [7.33, 10.29, 2.22], "O33": [3.77, 10.02, 7.43], "O34": [6.11, 7.77, 0.71], "O35": [7.59, 6.44, 2.45], "O36": [2.42, 8.8, 2.45], "O37": [0.41, 1.0, 9.59], "O38": [1.6, 11.02, 2.26], "O39": [7.51, 7.66, 5.13], "O40": [1.88, 4.78, 8.23], "O41": [8.64, 7.13, 0.03], "O42": [3.81, 5.35, 9.89], "O43": [2.73, 7.62, 7.74], "O44": [9.64, 6.5, 4.27], "O45": [8.19, 5.31, 6.35], "O46": [0.36, 5.3, 6.32], "O47": [4.0, 1.53, 8.75], "O48": [7.36, 9.68, 10.12], "O49": [9.75, 5.23, 1.09], "O50": [1.84, 1.57, 7.21], "O51": [6.51, 9.68, 6.74], "O52": [2.88, 5.04, 4.55], "O53": [3.11, 10.13, 4.9], "O54": [6.7, 5.86, 9.69], "O55": [5.56, 5.92, 6.8], "O56": [6.58, 1.99, 2.82], "O57": [8.51, 10.13, 4.84], "O58": [3.34, 1.38, 3.77], "O59": [4.65, 8.32, 5.73], "O60": [1.79, 7.45, 5.09], "O61": [7.66, 7.31, 7.89], "O62": [5.93, 3.48, 5.94], "O63": [0.57, 8.12, 0.8], "O64": [5.29, 8.68, 2.81], "O65": [2.96, 7.82, 10.3], "O66": [0.15, 3.09, 0.41], "O67": [2.66, 1.29, 0.13], "O68": [7.97, 4.11, 4.16], "O69": [9.87, 2.75, 5.64], "O70": [4.68, 1.25, 6.09], "O71": [1.31, 6.26, 2.64], "O72": [4.0, 6.35, 1.9], "Ti73": [6.78, 5.05, 8.0], "Ti74": [7.83, 5.43, 0.76], "Ti75": [2.17, 0.76, 5.47], "Ti76": [6.95, 7.91, 9.56], "Ti77": [10.16, 6.58, 10.28], "Ti78": [2.37, 7.3, 1.41], "Ti79": [5.65, 1.98, 4.56], "Ti80": [6.58, 2.72, 1.18], "Ti81": [0.74, 4.36, 1.75], "Ti82": [4.63, 4.91, 5.28], "Ti83": [11.09, 9.3, 1.92], "Ti84": [7.84, 5.87, 4.22], "Ti85": [0.95, 1.36, 0.87], "Ti86": [4.27, 4.63, 0.94], "Ti87": [-0.04, 2.32, 4.13], "Ti88": [3.79, 9.01, 8.99], "Ti89": [0.86, 6.01, 4.39], "Ti90": [5.02, 10.27, 5.98], "Ti91": [7.78, 0.33, 3.63], "Ti92": [4.69, 2.73, 7.41], "Ti93": [8.13, 3.26, 5.85], "Ti94": [9.2, 3.14, 9.23], "Ti95": [3.24, 10.59, 3.04], "Ti96": [9.7, 6.07, 7.18], "Ti97": [2.78, 3.29, 3.62], "Ti98": [9.21, 8.47, 4.88], "Ti99": [4.68, 1.02, -0.04], "Ti100": [2.35, 6.23, 9.11], "Ti101": [1.21, 3.59, 6.98], "Ti102": [0.48, 9.05, 8.02], "Ti103": [9.09, -0.21, 9.76], "Ti104": [2.06, 0.79, 8.9], "Ti105": [2.75, 8.54, 6.1], "Ti106": [5.65, 6.99, 2.47], "Ti107": [5.99, 9.63, 1.24], "Sc108": [6.29, 7.83, 6.63]}}, "gap_in_hse06_ev": 4.19, "gap_in_r2scan_ev": 2.93, "levels": [{"charges": "0/−1", "above_valence_edge_in_hse06_ev": 0.88, "below_conduction_edge_in_hse06_ev": 3.31, "above_valence_edge_in_r2scan_ev": 0.17, "notes_on_hse06": ["Here the spin changes on the atoms beside the Sc, and hardly on the Sc itself."]}], "vertical_levels": [{"from_charge": "0", "to_charge": "−1", "above_valence_edge_in_hse06_ev": 2.48, "below_conduction_edge_in_hse06_ev": 1.71}], "states_in_hse06": [{"charge": "0", "unpaired_electrons": 1, "carriers": "on or beside the defect", "lowest_of_the_charges_tried_at_fermi_levels": "below 0.88 eV", "formation_energy_in_r2scan_ev": 1.39, "bonds_of_the_added_Sc": "O at 2.06, O at 2.06, O at 2.06, O at 2.11, O at 2.18, O at 2.22 Å", "atoms_with_most_spin": [{"atom": "O51", "spin": 0.89, "from_the_added_atom_angstrom": 2.2, "bonds": "Ti at 1.90, Sc at 2.22 Å"}], "other_minima": [{"uncorrected_energy_over_this_in_hse06_ev": -0.31, "unpaired_electrons": 1, "carriers": "some trapped elsewhere in the film"}, {"uncorrected_energy_over_this_in_hse06_ev": 0.05, "unpaired_electrons": 1, "carriers": "some trapped elsewhere in the film"}], "unpaired_electrons_tried_in_either_method": [1], "starts": {"HSE06": 4, "r²SCAN": 8}, "largest_force_ev_per_angstrom": 0.034, "relaxed_positions_of_atoms_that_moved_over_0.15_angstrom": {"O13": [5.52, 3.57, 8.65], "O24": [9.72, 9.8, 8.44], "O39": [7.58, 7.69, 4.99], "O51": [6.51, 9.83, 6.81], "O55": [5.45, 5.77, 6.88], "O61": [7.88, 7.42, 7.94], "Ti73": [6.6, 4.82, 8.06], "Ti92": [4.58, 2.62, 7.39], "Sc108": [6.28, 7.64, 6.59]}}, {"charge": "−1", "unpaired_electrons": 0, "lowest_of_the_charges_tried_at_fermi_levels": "above 0.88 eV", "formation_energy_in_r2scan_ev": 1.56, "correction_included_in_hse06_ev": 0.03, "bonds_of_the_added_Sc": "O at 2.05, O at 2.06, O at 2.09, O at 2.10, O at 2.13, O at 2.22 Å", "unpaired_electrons_tried_in_either_method": [0], "starts": {"HSE06": 1, "r²SCAN": 6}, "largest_force_ev_per_angstrom": 0.038, "relaxed_positions_of_atoms_that_moved_over_0.15_angstrom": {"O13": [5.54, 3.6, 8.64], "O39": [7.61, 7.67, 4.97], "O55": [5.46, 5.79, 6.87], "O61": [7.86, 7.43, 7.96], "Ti73": [6.61, 4.84, 8.04]}}]}